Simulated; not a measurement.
{"what": "The least recoil energy that knocks F off a surface, as in sputtering and in the ion step of plasma atomic layer etching", "surface": "Si(111), with one H on each top Si atom, then modified (added HF: 1 in the cell, or 0.9 per nm²)", "kick": "It's given to the F atom, along the outward normal.", "series": "Other records change the material, its ending, the modifier, its coverage, the kicked atoms or the angle.", "method": "Born–Oppenheimer molecular dynamics in plane-wave PAW DFT, with r²SCAN in VASP, a cutoff of 400 eV and no dipole correction. It has a shifted 2×2 mesh, Gaussian smearing of 0.08 eV, whose free energy it follows, and the PAW files F, H and Si.", "search": "The kicked atoms are given one common velocity, and the rest start still, at 0 K. Velocity Verlet moves them on VASP's forces, with no thermostat and a time step that keeps each move under about 0.1 Å. As bonds stretch, the electrons are solved again from spin-polarised starts, and a lower state is taken. A trial near the threshold then goes back to about where that state became the lower. The energy that it still gains is added to the outward motion of the kicked atoms and their ligands. A trial ends once the leading atom has turned back, or has come clear, with whatever it carries, by 2.5 Å more than the covalent radii's sum and at least 4 Å, or by 0.8 Å less once it's over the whole slab and pulled by under 0.2 eV/Å. One that does neither in 1.6 ps or 700 steps, or that nears the slab's next image, counts as not leaving. One that is clear counts as leaving if it has energy to spare. That is its kinetic energy along the normal, less the binding that remains and the numerical drift of the total energy, of which a hot molecule, or one with atoms that weren't kicked, is charged only its rise's share. The binding comes from the slab and the fragment calculated apart, each neutral and as it stands. Kicks are tried until one that takes it off and one that doesn't lie within 6%. That assumes that a stronger kick never does less, which can fail where the atom runs into others or can take them with it. Where that seemed likely, a weaker kick was tried too.", "limits": "This is one site and one direction, and counts only the first flight. What leaves is taken to be neutral, and the electrons stay in their lowest state that was found. Their total spin is free to change, which a real flight may be too quick for, and would then cost more. There are no vibrations, which would spread the threshold, and no spin–orbit coupling, which would lower it for a heavy open-shell atom. It isn't the ion energy at which sputtering begins, since an ion passes on only part of its energy, and that has to be turned outwards.", "check_against_measurements": "Three thresholds in r²SCAN were checked against electron-beam damage. A threshold's largest part is the energy to free an atom, which was checked by 24 elements' cohesive energies, without zero-point or spin–orbit terms. In r²SCAN those are a mean of 0.36 eV (6%) off, and the differences between elements 0.51 eV (25%), of which 94% have the right sign. The three thresholds meet the marks that were set beforehand, but those differences miss theirs, of 20%, so a comparison between elemental solids is rough. Its bonds to other elements weren't checked.", "slab": "FH₁₉Si₅₄, over 115 Å². The slab was cut from the bulk crystal, with 3 bilayers and an H-capped back. The lowest bilayer and its H are held. The modified layer is the lowest, in r²SCAN+rVV10 in our DFT code, of those that learned potentials proposed after 3,942 trial structures. A plasma leaves a layer that is less ordered, and often thicker. Its lattice is r²SCAN+rVV10's, from our DFT code. Its free atoms were relaxed in r²SCAN in VASP, to a largest force of 0.04 eV/Å.", "threshold_in_r²SCAN": {"eV": 6.54, "between_eV": [6.271, 6.616], "found": "where the spare energy vanishes, by interpolation", "the_F_leaves_just_above_it_as": "F", "ratio_to_the_frozen_removal_energy": 1.12}, "the_kicked_atoms": {"about": "In r²SCAN, before the kick. Bonds are judged by distance, up to 1.25 times the covalent radii's sum, but none is counted between a compound's cations, and only one for an H on a non-metal. Bader's charges scatter by about 0.1 e between like atoms, and divide a bond between the host's own atoms unreliably.", "kicked_mass_Da": 19.0, "depth_of_the_F_under_the_highest_atom_Å": 0.0, "bonds_to_the_rest_Å": {"F–Si": [1.63]}, "Bader_charges_e": {"the_kicked_F": -0.86, "mean_of_the_atoms_that_hold_it": {"Si": 0.75}}, "the_slab's_gap_on_these_k_points_eV": 1.51}, "frozen_removal_energy": {"about": "The energy to take the kicked atoms far away with every atom frozen, theirs and the slab's, as single points on the r²SCAN structure. The slab and the free atoms are each neutral, and each the lowest that a few starting spins led to. The other methods start from r²SCAN's electronic states, and only rVV10 has long-range dispersion. Nothing relaxes, so it's more than a desorption energy.", "eV": {"r²SCAN": 5.83, "r²SCAN+rVV10": 5.87, "PBEsol": 6.2, "RPBE": 5.58, "HSE06": 5.71}, "the_methods": "agree that it costs energy", "spread_eV": 0.61, "spread_%_of_r²SCAN's": 10.5, "moments_in_r²SCAN_μB": {"free F": 1, "the slab that is left": 1.0}}, "trials_in_r²SCAN": [{"kick_eV": 6.271, "outcome": "F comes clear, but would fall back", "after_fs": 85, "steps_calculated": 60, "highest_rise_Å": 3.09, "kinetic_energy_along_the_normal_eV": 0.35, "binding_that_remains_eV": 0.66, "spare_eV": -0.36, "gained_by_changes_of_spin_state_eV": 0.03, "drift_of_the_total_energy_%_of_the_kick": 0.8}, {"kick_eV": 6.616, "outcome": "F leaves", "after_fs": 69, "steps_calculated": 50, "highest_rise_Å": 3.08, "kinetic_energy_along_the_normal_eV": 0.8, "binding_that_remains_eV": 0.65, "spare_eV": 0.11, "gained_by_changes_of_spin_state_eV": 0.03, "drift_of_the_total_energy_%_of_the_kick": 0.7}, {"kick_eV": 8.462, "outcome": "F leaves", "after_fs": 43, "steps_calculated": 33, "highest_rise_Å": 2.89, "kinetic_energy_along_the_normal_eV": 2.96, "binding_that_remains_eV": 0.65, "spare_eV": 2.24, "gained_by_changes_of_spin_state_eV": 0.07, "drift_of_the_total_energy_%_of_the_kick": 0.8}], "the_slowest_flight_that_left": {"about": "In r²SCAN, after the kick of 6.616 eV. The rise, the kinetic energy and the pull are along the normal, for the centre of mass of the kicked atoms with any ligands that hung on them, less any that have broken away. Their moment is that within the PAW spheres, which hold only part of it.", "columns": ["fs", "rise_Å", "kinetic_energy_eV", "the_cell's_potential_energy_eV", "pull_back_eV_per_Å", "moment_μB"], "rows": [[6.88, 0.53, 5.02, 1.59, 3.82, 0.0], [15.16, 1.06, 3.21, 3.24, 2.88, 0.0], [24.16, 1.52, 2.08, 4.27, 2.07, 0.0], [36.16, 2.02, 1.39, 4.98, 1.04, 0.45], [51.16, 2.54, 1.0, 5.46, 0.46, 0.51], [67.66, 3.03, 0.81, 5.64, 0.29, 0.54]], "hardest_pull_eV_per_Å": 3.88, "at_a_rise_of_Å": 0.45, "as_F_comes_clear": {"angle_from_the_normal_deg": 0, "kinetic_energy_of_its_sideways_motion_eV": 0.0, "kinetic_energy_of_the_slab_eV": 0.21, "largest_move_of_an_atom_of_the_slab_Å": 0.52}}, "least_energy_of_a_particle_that_could_give_the_kick": {"about": "By the kinematics of one elastic head-on collision, from the r²SCAN threshold. They hold only for one direct hit from behind the atom, as by an electron that has crossed a thin foil, and aren't thresholds for a plasma's ions.", "an_ion_eV": {"He": 11.4, "Ne": 6.54, "Ar": 7.48, "Kr": 10.8, "Xe": 14.8}, "an_electron_keV": 53.8}, "tests_of_the_method": {"The frozen removal energy in r²SCAN on a Γ-centred 3×3 mesh": {"eV": 5.83, "difference_eV": 0.0, "difference_%": 0.0}}, "structure": {"about": "In Å, with atoms counted from 0.", "cell": [[11.531, 0.0, 0.0], [-5.766, 9.986, 0.0], [0.0, 0.0, 24.8]], "symbols": ["Si", "Si", "Si", "Si", "Si", "Si", "Si", "Si", "Si", "Si", "Si", "Si", "Si", "Si", "Si", "Si", "Si", "Si", "H", "H", "H", "H", "H", "H", "H", "H", "H", "Si", "Si", "Si", "Si", "Si", "Si", "Si", "Si", "Si", "Si", "Si", "Si", "Si", "Si", "Si", "Si", "Si", "Si", "Si", "Si", "Si", "Si", "Si", "Si", "Si", "Si", "Si", "Si", "Si", "Si", "Si", "Si", "Si", "Si", "Si", "Si", "H", "H", "H", "H", "H", "H", "F", "H", "H", "H", "H"], "positions": [[1.922, 7.767, 3.496], [5.766, 1.11, 3.496], [3.844, 4.438, 3.496], [5.766, 7.767, 3.496], [9.609, 1.11, 3.496], [7.687, 4.438, 3.496], [-1.922, 7.767, 3.496], [1.922, 1.11, 3.496], [0.0, 4.438, 3.496], [0.0, 6.658, 4.28], [3.844, 0.0, 4.28], [1.922, 3.329, 4.28], [3.844, 6.658, 4.28], [7.687, 0.0, 4.28], [5.766, 3.329, 4.28], [-3.844, 6.658, 4.28], [0.0, 0.0, 4.28], [-1.922, 3.329, 4.28], [1.922, 7.767, 2.0], [5.766, 1.11, 2.0], [3.844, 4.438, 2.0], [5.766, 7.767, 2.0], [9.609, 1.11, 2.0], [7.687, 4.438, 2.0], [-1.922, 7.767, 2.0], [1.922, 1.11, 2.0], [0.0, 4.438, 2.0], [3.843, 6.657, 6.635], [7.685, 0.002, 6.635], [5.763, 3.329, 6.629], [-3.858, 6.667, 6.622], [-5.765, 9.988, 6.635], [-1.923, 3.314, 6.622], [0.013, 6.667, 6.622], [3.843, 0.003, 6.63], [1.922, 3.33, 6.63], [1.918, 5.545, 7.421], [-0.005, 8.877, 7.421], [3.843, 2.22, 7.422], [5.769, 5.546, 7.422], [3.843, 8.878, 7.419], [7.686, 2.225, 7.422], [-1.922, 5.549, 7.332], [-3.839, 8.876, 7.422], [0.001, 2.226, 7.421], [5.782, 5.554, 9.771], [3.843, 8.879, 9.77], [7.699, 2.234, 9.771], [-1.923, 5.55, 11.181], [-3.839, 8.862, 9.771], [-0.013, 2.234, 9.771], [1.904, 5.554, 9.771], [-0.006, 8.862, 9.771], [3.843, 2.221, 9.773], [3.843, 4.45, 10.515], [1.923, 7.77, 10.533], [5.773, 1.106, 10.516], [7.582, 4.38, 10.733], [5.763, 7.77, 10.533], [9.608, 1.11, 10.533], [0.104, 4.38, 10.732], [-1.923, 7.89, 10.733], [1.912, 1.106, 10.516], [1.92, 7.769, 12.027], [5.782, 1.101, 12.008], [5.765, 7.769, 12.027], [0.573, 4.109, 12.127], [-1.922, 8.431, 12.127], [1.903, 1.101, 12.008], [-1.924, 5.55, 12.814], [-1.923, 5.55, 8.836], [9.609, 1.113, 12.027], [7.113, 4.109, 12.127], [3.843, 4.461, 12.008]], "held_atoms": [0, 1, 2, 3, 4, 5, 6, 7, 8, 9, 10, 11, 12, 13, 14, 15, 16, 17, 18, 19, 20, 21, 22, 23, 24, 25, 26], "kicked_atoms": [69], "direction_of_the_kick": [0, 0, 1], "moves_of_over_0.2_Å_by_the_end_of_the_trial_at_6.616_eV": {"Si 48": [0.0, 0.0, 0.52], "Si 57": [-0.01, 0.0, 0.26], "Si 60": [0.01, -0.01, 0.26], "Si 61": [0.0, 0.01, 0.26], "H 66": [0.2, -0.12, 0.15], "H 67": [0.0, 0.22, 0.15], "F 69": [0.0, 0.0, 3.08], "H 72": [-0.2, -0.11, 0.15]}}, "run_times": ["r²SCAN relaxation in VASP (74 atoms): 497 s on 32 vCPUs (AMD EPYC).", "single point in VASP (r²SCAN), 7 runs (73 to 74 atoms): 52 to 313 s each on 32 vCPUs (AMD EPYC, Intel Xeon).", "single points of a free atom or molecule in VASP, in several spin states (r²SCAN) (1 atoms): 45 s on 16 vCPUs (AMD EPYC).", "a leg of a r²SCAN trajectory in VASP, 5 runs (74 atoms): 903 to 4,692 s each on 32 vCPUs (AMD EPYC, Intel Xeon).", "single points in VASP (r²SCAN, r²SCAN+rVV10, PBEsol, RPBE), 2 runs (73 to 74 atoms): 139 to 145 s each on 32 vCPUs (AMD EPYC, Intel Xeon).", "single points of a free atom or molecule in VASP, in several spin states (r²SCAN, r²SCAN+rVV10, PBEsol, RPBE) (1 atoms): 59 s on 16 vCPUs (AMD EPYC).", "r²SCAN single point in VASP, with Bader's charges by critic2 (74 atoms): 106 s on 32 vCPUs (Intel Xeon).", "single points in VASP (r²SCAN, HSE06), 2 runs (73 to 74 atoms): 730 to 1,047 s each on 32 vCPUs (AMD EPYC, Intel Xeon).", "single points of a free atom or molecule in VASP, in several spin states (r²SCAN, HSE06) (1 atoms): 47 s on 16 vCPUs (AMD EPYC)."]}